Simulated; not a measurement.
{"formula": "SrSnN2", "space_group": "I-42d", "property": "Pockels effect", "method": {"name": "r²SCAN perturbation theory for χ⁽²⁾, the Raman tensors, the Born charges and the vibrations at Γ, in a clamped cell at 0 K and at low optical frequency", "program": "The DFT code, with our own scripts for combining those by Veithen, Gonze and Ghosez's formula", "known_error": "In our tests on ten bulk crystals with gaps over 1.5 eV in r²SCAN, a main entry was typically 16% from the measured one and 0.6 to 1.3 times it, but three or four times off against films of AlN and GaN, and other entries were rougher."}, "notes": ["r is in Voigt's notation, with x, y and z along a, b and c. Symmetry gives the entries that aren't listed, and all change sign in the inverted crystal.", "Each largest value is over all polarisations of the light and directions of the field. The field's sense, which isn't given, is the one that makes r positive, and its parts' signs follow that.", "A field E changes the refractive index n by −n³rE/2.", "A direction in square brackets is a lattice vector's.", "The values leave out spin–orbit coupling.", "The remaining notes are on the crystal's structure and ground state.", "The gap in r²SCAN is typically 20 to 30% too narrow, by our tests."], "caution": "The crystal's structure or ground state is in some doubt; see the notes after the results.", "values": {"largest_r_pm_per_V": 3.32, "largest_n3r_pm_per_V": 48.1, "largest_n3r_over_the_permittivity_along_the_field_pm_per_V": 2.64, "of_the_largest_r": {"light_polarised": "along [110]", "field": "along c", "electrons_part_pm_per_V": 1.1, "ions_part_pm_per_V": 2.22, "clamped_permittivity_along_the_field": 19.2, "vibrations_that_give_most": [{"frequency_cm-1": 258, "part_pm_per_V": 1.93, "kinetic_energy": "83% on N and 17% on Sn"}, {"frequency_cm-1": 112, "part_pm_per_V": 0.85, "kinetic_energy": "63% on Sr and 28% on Sn"}, {"frequency_cm-1": 604, "part_pm_per_V": -0.56, "kinetic_energy": "96% on N"}]}, "of_the_largest_n3r_over_the_permittivity": {"light_polarised": "at θ = 64° from z and φ = 45° from x", "field": "at θ = 51° from z and φ = 45° from x", "refractive_index": 2.426, "r_pm_per_V": 2.83, "electrons_part_pm_per_V": 1.26, "ions_part_pm_per_V": 1.57, "clamped_permittivity_along_the_field": 15.3, "vibrations_that_give_most": [{"frequency_cm-1": 258, "part_pm_per_V": 0.99, "kinetic_energy": "83% on N and 17% on Sn"}, {"frequency_cm-1": 234, "part_pm_per_V": 0.44, "kinetic_energy": "97% on N"}]}, "r_pm_per_V": {"r63": -3.32, "r41": -1.86}, "electrons_parts_pm_per_V": {"r63": -1.1, "r41": -1.16}, "ions_parts_pm_per_V": {"r63": -2.22, "r41": -0.71}, "refractive_indices_for_light_polarised": {"across c": 2.438, "along c": 2.378}}, "structure": {"cell": {"a": 5.926, "c": 7.742}, "sites": [["Sr", "4a", 0, 0, 0], ["Sn", "4b", 0, 0, 0.5], ["N", "8d", 0.3167, 0.25, 0.125]], "relaxed_in": "r²SCAN", "starting_structure": "a calculated one from the Alexandria database"}, "ground_state": {"method": "r²SCAN", "program": "dft", "energy_above_hull_meV_per_atom": 0, "magnetic_order": "none"}, "notes_on_the_results": {"notes": ["The electrons' response keeps r²SCAN's own gap, which is about 1.6 eV on its k-mesh, though a mesh can miss the band edges. The cell is clamped, as above its acoustic resonances, so the part that a piezoelectric strain adds is left out.", "The product n³r is largest for about the same light and field as r.", "The remaining notes are on the crystal's structure and ground state.", "In a separate calculation of its elastic constants at 0 K, a strain lowered the structure's energy, so it came out mechanically unstable. These values are for it undistorted."]}, "run_times": {"this_property": ["r²SCAN DFPT Raman tensors and χ⁽²⁾ with their ground state (8 atoms, 4×4×4 k-mesh, 7×7×7 k-mesh for the density and further k-points of its own for the field's response): 49 s on 16 vCPUs (AMD EPYC).", "r²SCAN DFPT Γ-point phonons, permittivity and Born charges with their ground state (8 atoms, 5×5×5 k-mesh, further k-points of its own for the field's response): 35 s on 16 vCPUs (Intel Xeon).", "Together these used 22 vCPU-minutes."]}}